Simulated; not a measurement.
{"formula": "AgGaS2", "space_group": "I-42d", "property": "point defect", "of": {"defect": "Co on Ga's site"}, "method": {"name": "DD-RSH-CAM supercell at one k-point, with the atoms relaxed from where r²SCAN left them after a search in PBEsol, and corrected for its size, with r²SCAN's changes of energy in a larger supercell of 96 atoms", "program": "VASP 6.6.1, with our DFT code for the band gap and the permittivities, and pydefect 0.10.1 for the correction", "known_error": "Only four levels of V to Ni in semiconductors were checked, which were 0.5 eV from measured ones on average and up to 1.2; those tests had no larger supercell and no relaxation in the hybrid."}, "notes": ["Charges from +2 to −2 were calculated, in a supercell of 48 atoms whose images lie 10.5 Å apart. There, at one mean-value k-point, away from Γ, VASP relaxed 35 defect structures with PBEsol, and then, with r²SCAN, the best at each charge that the defect held. A relaxation stops, often at its first step in the second functional, once it is predicted to gain under 4 meV more in the first or 8 meV in the second, and that gain is counted. One that runs out of steps may have up to 50 meV left. The size correction (after Kumagai and Oba) uses a static permittivity of 9.0 to 9.1 by axis.", "An electron that might trap itself beside it wasn't sought.", "The remaining notes are on the crystal's structure and ground state.", "r²SCAN puts Cu's and Ag's filled d levels too high, so such a compound's gap is typically 0.6 to 1.1 eV too narrow, and can close."], "caution": "Some of these results are doubtful; see the notes after them.", "structure": {"cell": {"a": 5.756, "c": 10.392}, "sites": [["Ag", "4a", 0, 0, 0], ["Ga", "4b", 0, 0, 0.5], ["S", "8d", 0.2893, 0.25, 0.125]], "relaxed_in": "r²SCAN", "starting_structure": "a calculated one from the Materials Project"}, "values": {"stable_charges": null, "transition_levels": null}, "ground_state": {"method": "r²SCAN", "program": "our DFT code", "energy_above_hull_meV_per_atom": 0, "magnetic_order": "none"}, "notes_on_the_results": {"notes": ["VASP then relaxed the perfect cell and five of the defect's structures in DD-RSH-CAM, on the same lattice. The perfect cell's atoms moved by up to 0.02 Å, which gained 0.04 eV, and the defect's structures were given the same moves beforehand. The valence-band top is the perfect cell's highest level, moved by r²SCAN's step from its k-point to the true top. The gap of 2.83 eV is DD-RSH-CAM's by our DFT code on r²SCAN's structure, plus the 0.04 eV by which relaxing widened it at the cell's k-point. DD-RSH-CAM's share of exact exchange falls from 100% at short range to 16% at long range, which is the inverse of the crystal's electronic permittivity, and is half way between at 0.4 Å.", "With r²SCAN, VASP also relaxed the states that are stable or nearly so in a larger supercell, of 96 atoms whose images lie 13.2 Å apart, and corrected them likewise. That changed their energies by −0.05 eV at +2, −0.05 eV at +1, +0.01 eV at 0 and +0.01 eV at −1. DD-RSH-CAM wasn't run in that cell, and its energies at those charges are given the same changes.", "Its levels in DD-RSH-CAM aren't settled, since not every run finished soundly.", "Counting from the valence-band top, the study from r²SCAN's energies, in HSE06's gap of 2.2 eV, has (0/−1) at 0.89 eV. That puts (0/−1) 1.35 eV below HSE06's conduction-band bottom.", "These further numbers aren't settled. By DD-RSH-CAM's own states, at +2, 0, −1 and −2, (0/−1) lies 0.09 eV above the valence-band top.", "The remaining notes are on the crystal's structure and ground state.", "The crystal's relaxation began in space group Cc with 8 atoms in the primitive cell, and ended within 0.03 Å of the higher symmetry of space group I-42d."]}, "run_times": {"this_property": ["Our DFT code, r²SCAN DFPT permittivity and Born charges with their ground state (8 atoms, 100 k-points, further k-points of its own for the field's response): 32 s on 16 vCPUs (AMD EPYC).", "Our DFT code, RPA@r²SCAN dielectric matrix at one q-point with its ground state (8 atoms, 4 k-points, 718 empty bands, 150 eV screening cutoff): 19 s on 16 vCPUs (AMD EPYC).", "Our DFT code, DD-RSH-CAM single point (8 atoms, 60 k-points): 56 s on 16 vCPUs (AMD EPYC).", "Our DFT code, DD-RSH-CAM's screened stand-in single point with band energies (8 atoms, 60 k-points, bands at 5 k-points): 2.3 min on 16 vCPUs (AMD EPYC).", "Our DFT code, r²SCAN single point, 2 runs (8 atoms): 5 s (60 k-points) and 11 s (245 k-points) on 4 vCPUs (AMD EPYC).", "Our DFT code, HSE06 single point with band energies (8 atoms, 60 k-points, bands at 5 k-points): 75 s on 16 vCPUs (AMD EPYC).", "Our DFT code, r²SCAN single point with band energies (8 atoms, 5×5×5 k-mesh, bands at 4 k-points): 12 s on 4 vCPUs (AMD EPYC).", "Our DFT code, r²SCAN DFPT Γ-point phonons, permittivity and Born charges with their ground state (8 atoms, 100 k-points, further k-points of its own for the field's response): 51 s on 16 vCPUs (AMD EPYC).", "pydefect, finite-size charge corrections, 45 runs: 2 to 4 s each on 4 vCPUs, summing to 1.9 min.", "Its runs, timed or not, include those on the perfect crystal, and the semilocal search for the defect's structures."]}}